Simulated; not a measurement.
{"formula": "Y2Ni2Ga", "space_group": "C2/c", "property": "optical response and colour of a metal", "method": {"name": "r²SCAN", "program": "dft", "known_error": "In our tests on 21 metals, its reflectance near 633 nm missed the measured one by 4 percentage points in the median, but by 19 to 28 in copper, TiN and AuAl₂, and in an earlier test by 38 in VN."}, "notes": ["The spectrum is that of independent particles, without local fields or spin–orbit coupling. The free electrons' damping isn't calculated, but taken as 0.1 eV. The transitions between bands are smeared by 0.1 eV, and their lifetimes, which would smooth peaks and dips, are left out.", "A reflectance is a flat surface's at normal incidence, and the colour is that of its mirror reflection in daylight. They and ε are means over polarisations. The film is free-standing and has that mean ε, and the sunlight is AM1.5G. The sphere is far smaller than the wavelength, and a value for a range is a mean over photon energy.", "The lowest plasmon is taken as the first energy at which ε₁ rises through zero with an ε₂ under 2, or under 5 if that zero is sharp. The strongest peak of energy loss can lie far higher. Over 8 eV ε₁ often grazes zero, so the plasmon can be many eV wide, and another zero could have counted. Its energy hasn't been tested against measurement."], "values": {"unscreened_plasma_energy_of_free_electrons_eV": 2.87, "least_unscreened_plasma_energy_over_polarisations_eV": 2.51, "polarisation_of_plasmon_and_onset": "in the direction in which the crystal conducts best", "lowest_plasmon_eV": 13.93, "interband_onset_eV": null, "reflectance_percent": {"450 nm": 53, "550 nm": 54, "633 nm": 57, "650 nm": 58}, "permittivity_at_633_nm": {"ε1": -3.8, "ε2": 18}, "interband_ε2": {"0.5 eV": 76, "0.75 eV": 52, "1 eV": 40, "1.25 eV": 31, "1.5 eV": 26, "2 eV": 18, "3 eV": 11, "5 eV": 7.1}, "plasmonic_quality_−ε1/ε2_at_633_nm": 0.21, "colour_CIELAB": {"L*": 79, "a*": 2, "b*": 1, "C*": 3}, "sunlight_absorbed_by_an_opaque_piece_percent": 40, "daylight_through_a_10_nm_film_percent": 27, "width_of_hyperbolic_range_eV": 0.0, "absorption_of_a_small_sphere_in_water_um2_per_um3": {"400 to 700 nm": 19, "700 to 1350 nm": 5.0}, "mean_interband_ε2_from_800_to_2500_nm": 42}, "structure": {"cell": {"a": 9.239, "b": 5.346, "c": 7.67, "beta": 104.16}, "sites": [["Y", "8f", 0.1487, 0.1493, 0.1485], ["Ni", "8f", 0.1355, 0.3611, 0.5011], ["Ga", "4e", 0, 0.6459, 0.25]], "relaxed_in": "r²SCAN", "starting_structure": "a calculated one from the Alexandria database"}, "ground_state": {"method": "r²SCAN", "program": "dft", "energy_above_hull_meV_per_atom": 0, "magnetic_order": "none"}, "notes_on_the_results": {"notes": ["The free electrons' plasma energy is 2.87 eV (3.2 nearly perpendicular to the ab plane, 2.8 along b and 2.5 at 6° from a). The plasmon is given for light polarised in the direction in which the crystal conducts best. With the transitions between bands, the lowest plasmon lies at 13.93 eV, where that polarisation's ε₁ rises through zero and ε₂, with the free electrons' part, is 0.58.", "For light polarised in the direction in which the crystal conducts best, the ε₂ of the transitions between bands is already over 1 at 0.3 eV, the lowest energy that is looked at, so no onset is given. A clear window, in which it stays under 1 just above the plasmon, is looked for only where the plasmon lies under 5 eV.", "At 633 nm, depending on the polarisation, the reflectance runs from 53 to 60%, a contrast of 6 points by the unrounded values.", "The absorption of a small sphere of it in water has no strong, clear peak between 0.5 and 5 eV, but rises to 68 μm² per μm³ by 5 eV. The sphere's plasmon needs ε₁ near −3.5 and a small ε₂.", "From 0.36 eV to 1.41 eV, ε₁ is negative for one polarisation and positive for another. But to count as hyperbolic it has to be larger in size than ε₂ in both, and no such range is 0.05 eV wide. Within that stretch it comes nearest at 0.76 eV, where ε is −34 + 63i nearly perpendicular to the ab plane and 11 + 48i at 3° from a."]}, "run_times": {"this_property": ["r²SCAN single point with independent-particle optics (10 atoms, 320 k-points, 80-point k-mesh for the optics, 166 bands, k·p interpolation between the k-points): 2.1 min on 4 vCPUs (AMD EPYC)."]}}